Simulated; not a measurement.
{"formula": "K2CuMgCl5", "space_group": "Cmc2_1", "property": "Bader charges", "method": {"name": "r²SCAN+rVV10, with Bader's analysis of the density", "program": "our DFT code", "known_error": "In our tests on over 100 crystals, our DFT code's and VASP's mean charges of an element differed by 0.01 e in the median, and by about 0.3 e at most, in perchlorates, where our DFT code's match a calculation with all the electrons."}, "notes": ["Sites are numbered by element in the order of the structure's list, and are given only where an element's atoms differ by 0.05 e or more.", "A Bader charge is not an oxidation state: in a salt it's usually smaller, and in an alloy it also counts how the atoms share the space.", "Our own script averages the atoms' charges, and gives any maximum of the density on a bond between two like atoms of a non-metal or metalloid to those atoms.", "The remaining notes are on the crystal's structure and ground state.", "r²SCAN binds monovalent Cu in halides too weakly against divalent Cu and the metal, by 0.3 to 0.5 eV for each Cu atom in our tests against measurement. So it makes the real CuCl, CuBr and CuI unstable, and halides with less Cu too stable.", "r²SCAN+rVV10 puts Cu's and Ag's filled d levels too high, so such a compound's gap is typically 1 to 2 eV too narrow, and can close."], "structure": {"cell": {"a": 3.856, "b": 17.806, "c": 12.454}, "sites": [["K", "4a", 0, 0.1154, 0], ["K", "4a", 0, 0.1291, 0.3767], ["Cu", "4a", 0, 0.4521, 0.2491], ["Mg", "4a", 0, 0.2064, 0.6747], ["Cl", "4a", 0, 0.0646, 0.6543], ["Cl", "4a", 0, 0.2904, 0.0404], ["Cl", "4a", 0, 0.3048, 0.3121], ["Cl", "4a", 0, 0.3429, 0.6861], ["Cl", "4a", 0, 0.501, 0.4122]], "relaxed_in": "r²SCAN+rVV10", "starting_structure": "a calculated one from the Alexandria database"}, "values": {"mean_charges_e": {"K": 0.85, "Cu": 0.61, "Mg": 1.74, "Cl": -0.81}, "charges_of_unlike_sites_e": {"Cl1": -0.74, "Cl2": -0.87, "Cl3": -0.86, "Cl4": -0.85, "Cl5": -0.74}, "mean_basin_volumes_Å3": {"K": 19.9, "Cu": 15.6, "Mg": 5.7, "Cl": 30.5}}, "ground_state": {"method": "r²SCAN+rVV10", "program": "our DFT code", "energy_above_hull_meV_per_atom": 21, "magnetic_order": "none"}, "run_times": {"this_property": ["Our DFT code, r²SCAN+rVV10 single point with Bader charges (18 atoms, 120 k-points): 26 s on 16 vCPUs (Intel Xeon)."]}}